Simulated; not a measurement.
{"formula": "C4H8Cl4O2Re", "space_group": "C2/c", "property": "orbital make-up of the electronic states", "method": {"name": "r²SCAN+rVV10, with Löwdin's projections of the states", "program": "our DFT code", "known_error": "In our tests on 61 crystals, our DFT code and VASP agreed within 0.05 eV on a centre and 1 point on a share nine times in ten, but another choice of orbitals often changes a share by 10 to 60% of itself, and typically moves a centre by 0.1 eV, or by 0.3 for an early metal's d and 0.7 for a metal's p."}, "notes": ["Our DFT code projects the states on free atoms' orbitals, made orthogonal by Löwdin's method, and our own script averages over energy, so counts and shares are approximate.", "A shell's centre is the mean energy of the middle 80% of its filled states, over all its element's atoms, and its marks are the means around their 10% and 90% points. Its count includes its share of the bonds, so a formally empty shell has one too.", "What a shell has below the lowest energy that is counted, as in the 2s bands of N, O and F, is left out, so its count can be short.", "Energies are from the valence-band top, and states are counted down to −12 eV. A shell may have gaps between its marks, so its centre is a mean and needn't be a level. Weight in a distant band can pull a mark far out, and the centre too.", "The shares of the highest filled and the lowest empty state are means over any states that are degenerate with them. Those within 0.3 eV can differ, since a flatter band nearby can outweigh that state.", "The rest of the states lies in shells that aren't named, such as most elements' outer s, or in no orbital, as between the atoms. Most metals' empty p shells aren't projected on, so their neighbours' counts and shares take in part of that weight.", "These states are calculated without spin–orbit coupling, which would split Re 5d.", "The remaining notes are on the crystal's structure and ground state.", "r²SCAN+rVV10 can choose the wrong magnetic order, or give one to a crystal that really has none."], "caution": "The crystal's structure or ground state is in some doubt; see the notes after the results.", "values": {"filled_shells": {"Re 5d": {"electrons_per_atom": 4.4, "centre_eV": -4.82, "lower_mark_eV": -6.0, "upper_mark_eV": -1.3}, "H 1s": {"electrons_per_atom": 0.7, "centre_eV": -4.75, "lower_mark_eV": -9.4, "upper_mark_eV": -1.5}, "C 2p": {"electrons_per_atom": 2.9, "centre_eV": -4.34, "lower_mark_eV": -8.3, "upper_mark_eV": -1.9}, "O 2p": {"electrons_per_atom": 4.4, "centre_eV": -4.57, "lower_mark_eV": -7.6, "upper_mark_eV": -1.1}, "Cl 3p": {"electrons_per_atom": 5.3, "centre_eV": -2.39, "lower_mark_eV": -4.9, "upper_mark_eV": -1.1}}, "shares_within_0.3_eV_of_the_valence_band_top_percent": {"Cl 3p": 50, "Re 5d": 46, "C 2p": 1, "O 2p": 1, "the rest": 2}, "shares_within_0.3_eV_of_the_conduction_band_bottom_percent": {"Re 5d": 63, "Cl 3p": 34, "C 2p": 1, "O 2p": 1, "the rest": 2}, "shares_of_the_highest_filled_state_percent": {"Cl 3p": 50, "Re 5d": 46, "O 2p": 1, "C 2p": 1, "the rest": 1}, "shares_of_the_lowest_empty_state_percent": {"Re 5d": 63, "Cl 3p": 33, "C 2p": 1, "H 1s": 1, "the rest": 2}}, "structure": {"cell": {"a": 21.562, "b": 7.967, "c": 14.99, "beta": 131.86}, "sites": [["Re", "8f", 0.1394, 0.1689, 0.0073], ["H", "8f", 0.0077, 0.3451, 0.0291], ["H", "8f", 0.0172, 0.2365, 0.1868], ["H", "8f", 0.0538, 0.4435, 0.2421], ["H", "8f", 0.0958, 0.4791, 0.1294], ["H", "8f", 0.1353, 0.0196, 0.23], ["H", "8f", 0.1552, 0.1844, 0.3835], ["H", "8f", 0.1989, 0.3537, 0.3646], ["H", "8f", 0.2297, 0.1247, 0.2933], ["C", "8f", 0.0677, 0.3586, 0.1196], ["C", "8f", 0.0658, 0.3276, 0.2171], ["C", "8f", 0.152, 0.2544, 0.318], ["C", "8f", 0.1652, 0.1415, 0.251], ["O", "8f", 0.1227, 0.228, 0.1361], ["O", "8f", 0.1531, 0.119, 0.9137], ["Cl", "8f", 0.004, 0.1805, 0.6324], ["Cl", "8f", 0.132, 0.1034, 0.5523], ["Cl", "8f", 0.1409, 0.4575, -0.0059], ["Cl", "8f", 0.2217, 0.3215, 0.8209]], "relaxed_in": "r²SCAN+rVV10", "starting_structure": "a measured one from the Crystallography Open Database"}, "ground_state": {"method": "r²SCAN+rVV10", "program": "our DFT code", "energy_above_hull_meV_per_atom": 133, "magnetic_order": "antiferromagnetic", "kind_of_order_is_decided_in_this_method": false}, "notes_on_the_results": {"notes": ["The remaining notes are on the crystal's structure and ground state.", "Its volume ends 6% smaller than in the measured structure from which it began. The calculation leaves out thermal and zero-point expansion.", "The magnetic order is undecided, since the lowest states are too close to rank with confidence.", "The gap depends on the order: in r²SCAN+rVV10 and on the same k-points, another state, with a net moment of 0.5 μB per formula unit, has a gap that is 0.05 eV narrower.", "Where a spin is spread over several atoms, as here, the gap in r²SCAN+rVV10 was typically about half of HSE06's in our tests."]}, "run_times": {"this_property": ["Our DFT code, r²SCAN+rVV10 single point with density of states (76 atoms, 4×4×4 k-mesh, 8×8×8 k-mesh for the density of states, spin-polarised): 40 min on 16 vCPUs (Intel Xeon)."]}}